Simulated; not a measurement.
{"formula": "Bi2ZnB2O7", "space_group": "Pba2", "property": "relaxed structure and ground state", "method": {"name": "vdW-DF2", "program": "VASP 6.6.1", "in_general": "The crystal is relaxed with density functional theory in VASP, a plane-wave PAW code, using vdW-DF2, a nonlocal van der Waals functional, with spin. DFT starts from a learned potential's guess (PET-MAD or PET-OMat) where that lies near the starting structure, and from the starting structure too where the guess goes far. A few collinear magnetic orders are tried wherever a moment survives, and the relaxation keeps the starting symmetry unless such an order lowers it. All this is at 0 K, for perfectly ordered crystals, without zero-point energy, spin–orbit coupling or a Hubbard U. VASP gives the energies, forces and stresses, and our own optimiser moves the atoms and the cell, with the stress corrected for the finite cutoff.", "caveats": ["Spin–orbit coupling, which is left out, may narrow this gap. In our tests on 266 insulators with bismuth, pooled over methods from PBE and r²SCAN to hybrids and G₀W₀, it took 0.45 eV off the gap in the median, and up to 1.7."]}, "values": {"volume_Å3_per_atom": 13.11, "density_g_per_cm3": 6.51, "formation_energy_eV_per_atom": -1.987, "band_gap_eV": 2.48, "least_direct_gap_eV": 2.59, "magnetic_order": "none"}, "structure": {"cell": {"a": 11.118, "b": 11.254, "c": 5.031}, "sites": [["Bi", "4c", 0.0157, 0.1877, 0], ["Bi", "4c", 0.1803, 0.5309, -0.0005], ["Zn", "4c", 0.2416, 0.2596, 0.5106], ["B", "4c", 0.0138, 0.626, 0.4575], ["B", "4c", 0.1143, 0.9772, 0.4979], ["O", "2a", 0, 0, 0.6197], ["O", "2b", 0, 0.5, 0.3637], ["O", "4c", 0.0192, 0.6387, 0.7486], ["O", "4c", 0.0868, 0.3003, 0.3333], ["O", "4c", 0.1283, 0.6721, 0.3163], ["O", "4c", 0.1336, 0.0155, 0.2443], ["O", "4c", 0.1933, 0.9143, 0.6506], ["O", "4c", 0.2008, 0.1748, 0.8445]], "relaxed_in": "vdW-DF2", "starting_structure": "a measured one from the Crystallography Open Database", "before_relaxation": {"space_group": "Pba2", "cell": {"a": 10.823, "b": 11.016, "c": 4.884}, "sites": [["Bi", "4c", 0.0155, 0.1881, 0], ["Bi", "4c", 0.1813, 0.5331, 0.002], ["Zn", "4c", 0.2403, 0.2593, 0.5101], ["B", "4c", 0.0143, 0.626, 0.4534], ["B", "4c", 0.1162, 0.9792, 0.4934], ["O", "2a", 0, 0, 0.6204], ["O", "2b", 0, 0.5, 0.3654], ["O", "4c", 0.0214, 0.6423, 0.7556], ["O", "4c", 0.0863, 0.3003, 0.3263], ["O", "4c", 0.1303, 0.672, 0.3135], ["O", "4c", 0.1362, 0.0229, 0.2442], ["O", "4c", 0.1957, 0.912, 0.6478], ["O", "4c", 0.1997, 0.1749, 0.8457]]}}, "measured": ["Measured at an unlisted temperature: a = 10.823 Å, b = 11.016 Å and c = 4.884 Å (Li et al., Crystal Growth & Design, 2009; COD 4509555). The relaxed volume is 8.1% larger. In the measured cell, the relaxed fractional coordinates put every atom within 0.09 Å of its measured place."], "notes_on_the_results": {"notes": ["Relaxed Bi₂ZnB₂O₇: space group Pba2, 48 atoms in the primitive cell, 13.11 Å³ per atom, 6.51 g/cm³", "Neighbours: Bi1 has 6 O (3 at 2.21 to 2.36 and 3 at 2.64 to 2.86 Å) [2 more O at 3.08 to 3.13 Å]. Bi2 has 6 O at 2.23 to 2.74 Å [2 more O at 3.19 to 3.26 Å]. Zn has 4 O at 1.98 to 2.01 Å [ZnO₄ tetrahedron, angles 102 to 121°]. B1 has 4 O at 1.47 to 1.55 Å. B2 has 3 O (2 at 1.36 and 1 at 1.43 Å). O1 and O2 have 2 B at 1.43 to 1.50 Å (129 to 143° apart) and 2 Bi at 2.74 to 2.86 Å. O3 and O6 have 1 B at 1.36 to 1.47 Å and 2 Bi at 2.36 to 2.64 Å. O4 has 1 B at 1.53 Å, 1 Zn at 1.99 Å (B–O–Zn 125°) and 1 Bi at 2.25 Å. O5 has 1 B at 1.55 Å, 1 Zn at 2.00 Å (B–O–Zn 122°) and 2 Bi at 2.32 and 2.75 Å. O7 has 1 B at 1.36 Å, 1 Zn at 2.01 Å (B–O–Zn 119°) and 1 Bi at 2.60 Å. O8 has 1 Zn at 1.98 Å and 2 Bi at 2.21 and 2.23 Å. The shortest Bi–B distance is 3.13 Å, Bi–Zn 3.61 Å and Bi–Bi 3.81 Å.", "Formation energy: −1.987 eV per atom, from rhombohedral Bi (space group R-3m), hcp Zn (space group P6_3/mmc), α-rhombohedral B (space group R-3m) and O₂ molecules.", "Magnetism: no moments survive from a start with parallel spins.", "Band gap (vdW-DF2): 2.48 eV, indirect, from a point near k = (0.25, 0, 0) to the zone-boundary point k = (0, 0, 0.5). The least direct gap is 2.59 eV, at the zone-boundary point k = (0, 0, 0.5). Spin–orbit coupling, which is left out, may narrow this gap. In our tests on 266 insulators with bismuth, pooled over methods from PBE and r²SCAN to hybrids and G₀W₀, it took 0.45 eV off the gap in the median, and up to 1.7. Here k is in the reciprocal axes of the conventional cell."]}, "run_times": {"this_calculation": ["The learned potential PET-MAD, first guess at the structure, which DFT may not use (48 atoms): 22 s on 4 vCPUs (AMD EPYC).", "VASP, vdW-DF2 single point, 2 runs (48 atoms): 5.2 min (8 k-points, spin-polarised, light settings) and 8.6 min (32 k-points) on 32 vCPUs.", "The learned potential PET-OMat, finite-difference Hessian to precondition DFT's relaxation (48 atoms): 16 s on 4 vCPUs (AMD EPYC).", "VASP, vdW-DF2 relaxation (48 atoms, 8 k-points, 6 steps): 24 min on 32 vCPUs (AMD EPYC).", "VASP, vdW-DF2 single point with band energies (48 atoms, 16 k-points, bands at 87 k-points): 24 min on 32 vCPUs (AMD EPYC).", "Together these used 33 vCPU-hours."]}}